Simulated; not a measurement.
{"formula": "Nb3AsSe3", "space_group": "P6_3/m", "property": "plasma frequency and Fermi velocity", "method": {"name": "r²SCAN", "program": "The DFT code and BoltzTraP2 26.3.1", "known_error": "In our tests on 28 metals, its plasma frequencies missed the measured ones by 13% in the median and were mostly too high, most of all in the magnets Fe and FeSn, at 1.7 and 2.6 times the measured."}, "notes": ["BoltzTraP2 interpolated the bands from 551 irreducible k-points. The sums over the Fermi surface are at 300 K, without spin–orbit coupling. The plasma frequency is Drude's, unscreened. All electrons are taken to have one mean free path λ, which isn't calculated. Correlations that make electrons heavier are left out."], "values": {"plasma_frequency_eV": 1.81, "rms_fermi_velocity_1e5_m_per_s": 2.24, "resistivity_times_mean_free_path_1e-16_ohm_m2": 36.3, "lowest_plasma_frequency_eV": 1.37, "highest_plasma_frequency_eV": 2.47, "resistivity_times_mean_free_path_along_best_axis_1e-16_ohm_m2": 20.4, "resistivity_times_mean_free_path_along_worst_axis_1e-16_ohm_m2": 59.5}, "structure": {"cell": {"a": 9.965, "c": 3.543}, "sites": [["Nb", "6h", 0.4924, 0.1179, 0.25], ["As", "2c", "1/3", "2/3", 0.25], ["Se", "6h", 0.3391, 0.2855, 0.25]], "relaxed_in": "r²SCAN", "starting_structure": "a calculated one, made by putting other elements into a structure from the Materials Project or the Crystallography Open Database and relaxing it with the learned potential PET-OMat"}, "ground_state": {"method": "r²SCAN", "program": "dft", "energy_above_hull_meV_per_atom": 3, "magnetic_order": "none"}, "notes_on_the_results": {"notes": ["The plasma frequency is 1.37 eV in the ab plane and 2.47 along c, with a root mean square of 1.81. On their own k-mesh, these sums have 0.55 states per eV and atom at the Fermi level.", "The resistivity times λ is 59.5 × 10⁻¹⁶ Ω m² in the ab plane and 20.4 along c, with a harmonic mean of 36.3."]}, "run_times": {"this_property": ["r²SCAN single point with band energies, 7 runs (14 atoms, 176 k-points): from 10 s (bands at 35 k-points) to 39 s (bands at 551 k-points) on 16 vCPUs (AMD EPYC), summing to 3.0 min.", "BoltzTraP2, band interpolation and Boltzmann transport, 4 runs (14 atoms, 6 bands): from 3 s (35 irreducible k-points) to 4 s (551 irreducible k-points) on 4 vCPUs (AMD EPYC), summing to 13 s.", "Together these used 48 vCPU-minutes."]}}